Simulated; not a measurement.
{"formula": "ZrTi2O6", "space_group": "P1", "property": "orbital make-up of the electronic states", "method": {"name": "r²SCAN, with Löwdin's projections of the states", "program": "our DFT code", "known_error": "In our tests on 61 crystals, our DFT code and VASP agreed within 0.05 eV on a centre and 1 point on a share nine times in ten, but another choice of orbitals often changes a share by 10 to 60% of itself, and typically moves a centre by 0.1 eV, or by 0.3 for an early metal's d and 0.7 for a metal's p."}, "notes": ["Our DFT code projects the states on free atoms' orbitals, made orthogonal by Löwdin's method, and our own script averages over energy, so counts and shares are approximate.", "A shell's centre is the mean energy of the middle 80% of its filled states, over all its element's atoms, and its marks are the means around their 10% and 90% points. Its count includes its share of the bonds, so a formally empty shell has one too.", "What a shell has below the lowest energy that is counted, as in the 2s bands of N, O and F, is left out, so its count can be short.", "Energies are from the valence-band top, and states are counted down to −12 eV. A shell may have gaps between its marks, so its centre is a mean and needn't be a level. Weight in a distant band can pull a mark far out, and the centre too.", "The shares of the highest filled and the lowest empty state are means over any states that are degenerate with them. Those within 0.3 eV can differ, since a flatter band nearby can outweigh that state.", "The rest of the states lies in shells that aren't named, such as most elements' outer s, or in no orbital, as between the atoms. Most metals' empty p shells aren't projected on, so their neighbours' counts and shares take in part of that weight.", "The remaining notes are on the crystal's structure and ground state.", "In a wide-gap oxide of Ti, V, Nb, Ta, Mo or W, the gap in r²SCAN is typically 0 to 15% below the measured edge of absorption, by our tests."], "values": {"filled_shells": {"Zr 4d": {"electrons_per_atom": 1.7, "centre_eV": -3.27, "lower_mark_eV": -4.5, "upper_mark_eV": -1.2}, "Ti 3d": {"electrons_per_atom": 1.9, "centre_eV": -3.12, "lower_mark_eV": -4.4, "upper_mark_eV": -1.1}, "O 2p": {"electrons_per_atom": 4.9, "centre_eV": -2.28, "lower_mark_eV": -4.2, "upper_mark_eV": -0.5}}, "shares_within_0.3_eV_of_the_valence_band_top_percent": {"O 2p": 95, "Ti 3d": 3, "Zr 4d": 1, "the rest": 1}, "shares_within_0.3_eV_of_the_conduction_band_bottom_percent": {"Ti 3d": 89, "O 2p": 6, "Zr 4d": 3, "the rest": 2}, "shares_of_the_highest_filled_state_percent": {"O 2p": 96, "Ti 3d": 2, "the rest": 1}, "shares_of_the_lowest_empty_state_percent": {"Ti 3d": 94, "O 2p": 3, "Zr 4d": 1, "the rest": 1}}, "structure": {"cell": {"a": 4.721, "b": 5.544, "c": 15.002, "alpha": 89.94, "beta": 88.8, "gamma": 89.93}, "sites": [["Zr", "1a", 0, 0, 0], ["Zr", "1a", 0.0108, 0.9789, 0.3289], ["Zr", "1a", 0.4954, 0.1112, 0.5041], ["Zr", "1a", 0.9803, 0.595, 0.8342], ["Ti", "1a", 0.4764, 0.489, 0.664], ["Ti", "1a", 0.5022, 0.4764, 0.3324], ["Ti", "1a", 0.4988, 0.4731, 1.0024], ["Ti", "1a", 0.4814, 0.123, 0.8305], ["Ti", "1a", 0.5136, 0.1151, 0.1677], ["Ti", "1a", 0.9873, 0.6203, 0.5009], ["Ti", "1a", 1.0081, 0.6047, 0.1646], ["Ti", "1a", 0.9811, 0.9838, 0.6707], ["O", "1a", 0.186, 0.9127, 0.5623], ["O", "1a", 0.2023, 0.6887, 0.7183], ["O", "1a", 0.2315, 0.6754, 0.0566], ["O", "1a", 0.2268, 0.9047, 0.8852], ["O", "1a", 0.2505, 0.9011, 0.2165], ["O", "1a", 0.2469, 0.6807, 0.3939], ["O", "1a", 0.226, 0.1918, 0.7287], ["O", "1a", 0.2728, 0.4139, 0.2248], ["O", "1a", 0.2549, 0.421, 0.5584], ["O", "1a", 0.2598, 0.3918, 0.9027], ["O", "1a", 0.29, 0.1973, 0.3887], ["O", "1a", 0.309, 0.1849, 0.0624], ["O", "1a", 0.6663, 0.4175, 0.7723], ["O", "1a", 0.7154, 0.1908, 0.2729], ["O", "1a", 0.7207, 0.2028, 0.9309], ["O", "1a", 0.713, 0.1907, 0.6181], ["O", "1a", 0.7413, 0.4151, 0.4414], ["O", "1a", 0.7562, 0.4023, 0.1044], ["O", "1a", 0.7387, 0.686, 0.6071], ["O", "1a", 0.7535, 0.6922, 0.949], ["O", "1a", 0.7458, 0.9162, 0.7766], ["O", "1a", 0.7807, 0.9062, 0.117], ["O", "1a", 0.7817, 0.6683, 0.2739], ["O", "1a", 0.7845, 0.8968, 0.443]], "relaxed_in": "r²SCAN", "starting_structure": "a calculated one from the Materials Project"}, "ground_state": {"method": "r²SCAN", "program": "our DFT code", "energy_above_hull_meV_per_atom": 32, "magnetic_order": "none"}, "run_times": {"this_property": ["Our DFT code, r²SCAN single point with density of states (36 atoms, 90 k-points, 480-point k-mesh for the density of states): 5.4 min on 16 vCPUs (AMD EPYC)."]}}